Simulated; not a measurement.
{"material": "V(110) on Sn-ended Zr₂SnC(0001) (211 MAX structure)", "family": "metal films on conducting carbides and nitrides", "design": {"metal": "V(110)", "substrate": "Zr2SnC(0001):Sn"}, "interface": "V(110) on Sn-ended Zr₂SnC(0001) (211 MAX structure)", "metal_structure": "bcc", "model": "A clean film on a clean face, at 0 K. It is strained to a common cell with at least six of its atoms to a layer, and never to a smaller one or a multiple of that, even where the two lattices match, so it usually meets the face at many different sites. The work of adhesion is the work to part them, or twice the metal's surface energy if that is less. The contact angle follows from it by the Young–Dupré equation.", "method": "r²SCAN+rVV10 with PAW at 450 eV, in the DFT code. The learned potential PET-MAD searched for the face's reconstruction and the film's placing, and DFT relaxed the lowest that it found, with the ceramic's lower half held and the film's outer layers rigid. There is no dipole correction. Each material's crystal and surface energy, and an insulator's band edges, were calculated once beforehand, and aren't among this design's timed runs.", "check_against_measurements": {"summary": "The work of adhesion was compared with published wetting, mostly read at second hand (Samsonov 1980, Xiao 1996, Nicholas 1998, Frage 2002, and others). Nearly all is of liquid drops, whose works were divided by 0.78, the median ratio of the liquids' measured tensions to the calculated surface energies. Only six pairs on these crystals were scored, too few for a verdict. Changes between Ag, Cu, Co and Ni on TiN were 0.89 J/m² off, against 1.68 for predicting none. The one change of substrate was 2.7 J/m² off, against a single doubtful angle for Co on ZrN, so the least change is supported only for a change of metal. On TiN and TiC, Ag, Cu, Co and Sn came out 0.5 to 1.2 J/m² too high. Pairs that reacted in the laboratory or were disputed were left out, though some are allowed here, such as Co on TiC. The angle was not scored, and the height is unchecked. Those six are all on the rock salt structure. Two that were found later, Cu on Mo₂C and Ag on Ti₂SnC, were missed by 0.1 and 0.2 J/m². The second was calculated to wet fully, so its value is just twice silver's surface energy. The other structures are unchecked, as are films of Sb, Bi and compounds.", "properties": {"work of adhesion": {"bar": "missed, with an error in a change of 1.30 J/m² where at most 0.45 was allowed, on 4 independent changes where 8 were needed", "least_change_taken_as_resolved": "1.5 J/m²"}}}, "warnings": ["This face's ending names its highest atoms, or an ionic crystal's highest cation, which needn't make up its whole outer plane."], "work_of_adhesion_J_per_m2": 3.53, "work_to_part_J_per_m2": 3.53, "work_to_part_before_sides_relax_J_per_m2": 3.79, "work_to_part_by_PET_MAD_J_per_m2": 3.22, "given_back_as_sides_relax_J_per_m2": {"film": 0.17, "ceramic": 0.09}, "contact_angle_degrees": 78, "metal_surface_energy_J_per_m2": 2.92, "ceramic_surface_energy_mean_of_both_faces_J_per_m2": 2.14, "first_layer_above_highest_ceramic_atom_angstrom": 2.29, "first_layer_to_nearest_ceramic_atom": {"V–Sn": {"least_angstrom": 2.63, "mean_angstrom": 2.78, "film_atoms": 8, "film_atoms_near_the_least": 8, "near_means_within_angstrom": 0.35}, "V–Zr": {"least_angstrom": 4.79, "mean_angstrom": 4.99, "film_atoms": 8, "film_atoms_near_the_least": 7, "near_means_within_angstrom": 0.35}, "V–C": {"least_angstrom": 6.03, "mean_angstrom": 6.19, "film_atoms": 8, "film_atoms_near_the_least": 7, "near_means_within_angstrom": 0.35}}, "in_the_top_angstrom_of_a_cell_of_the_bare_face": "1 Sn", "area_angstrom2": 49.0, "film_principal_strains": [-0.0004, -0.0206], "angle_as_laid_between_film_shortest_in_plane_bond_and_face_shortest_repeat_degrees": 25.3, "k_mesh": [5, 3, 1], "crystals": ["Zr₂SnC is indexed in P63/mmc, with a = 3.366 Å, c = 14.620 Å, as DFT relaxed it. It started from the Materials Project's entry mp-4613, which PET-MAD relaxed first."], "structure_relaxed_by_PET_MAD": {"cell_angstrom": [[5.048, -2.915, 0.0], [1.683, 8.744, 0.0], [0.0, 0.0, 32.083]], "elements": ["Sn", "Sn", "Sn", "Sn", "Sn", "Zr", "Zr", "Zr", "Zr", "Zr", "C", "C", "C", "C", "C", "Zr", "Zr", "Zr", "Zr", "Zr", "Sn", "Sn", "Sn", "Sn", "Sn", "Zr", "Zr", "Zr", "Zr", "Zr", "C", "C", "C", "C", "C", "Zr", "Zr", "Zr", "Zr", "Zr", "V", "V", "V", "V", "V", "V", "V", "V", "V", "V", "V", "V", "V", "V", "V", "V", "V", "V", "V", "V", "V", "V", "V", "V", "V", "V", "V", "V", "V", "V", "V", "V"], "positions_angstrom": [[4.897, 0.85, 17.734], [5.26, 6.678, 17.883], [1.689, 1.199, 17.76], [3.403, 4.088, 17.736], [1.499, 6.694, 17.759], [1.665, 4.866, 15.299], [5.038, -0.969, 15.296], [3.349, 1.954, 15.299], [5.041, 4.865, 15.296], [1.676, -0.968, 15.346], [3.351, 5.847, 14.078], [1.669, 2.922, 14.06], [5.035, 2.922, 14.06], [6.738, 5.825, 14.075], [3.342, 0.003, 14.078], [5.031, 0.977, 12.818], [3.357, -1.937, 12.827], [1.672, 0.974, 12.821], [3.353, 3.901, 12.818], [1.676, 6.811, 12.821], [1.683, 4.858, 10.399], [5.048, -0.972, 10.399], [3.366, 1.943, 10.399], [5.048, 4.858, 10.399], [1.683, -0.972, 10.399], [5.047, 0.976, 7.977], [3.364, -1.939, 7.977], [1.681, 0.976, 7.977], [3.364, 3.89, 7.977], [1.681, 6.805, 7.977], [3.364, 5.834, 6.723], [1.681, 2.919, 6.723], [5.047, 2.919, 6.723], [5.047, -2.91, 6.723], [3.364, 0.004, 6.723], [1.681, 4.862, 5.5], [5.047, -0.967, 5.5], [3.364, 1.947, 5.5], [5.047, 4.862, 5.5], [1.681, -0.967, 5.5], [7.609, 2.914, 20.121], [7.727, 0.313, 20.193], [10.056, 1.527, 20.074], [5.657, -3.252, 20.03], [8.023, -2.196, 20.123], [5.286, 1.915, 20.184], [8.146, -4.691, 20.451], [5.402, -0.707, 20.074], [6.273, 3.672, 22.259], [6.494, 1.122, 22.278], [8.801, 2.208, 22.306], [4.413, -2.532, 22.3], [6.7, -1.418, 22.261], [9.02, -0.334, 22.279], [6.871, -3.952, 22.328], [9.233, -2.875, 22.305], [7.533, 2.953, 24.479], [7.744, 0.402, 24.479], [10.058, 1.496, 24.479], [5.64, -3.241, 24.479], [7.954, -2.148, 24.479], [5.22, 1.86, 24.479], [8.164, -4.698, 24.479], [5.43, -0.69, 24.479], [6.271, 3.681, 26.583], [6.482, 1.131, 26.583], [8.795, 2.224, 26.583], [4.378, -2.512, 26.583], [6.692, -1.419, 26.583], [9.006, -0.326, 26.583], [6.902, -3.969, 26.583], [9.216, -2.876, 26.583]]}, "structure_relaxed_by_DFT": {"cell_angstrom": [[5.048, -2.915, 0.0], [1.683, 8.744, 0.0], [0.0, 0.0, 32.083]], "elements": ["Sn", "Sn", "Sn", "Sn", "Sn", "Zr", "Zr", "Zr", "Zr", "Zr", "C", "C", "C", "C", "C", "Zr", "Zr", "Zr", "Zr", "Zr", "Sn", "Sn", "Sn", "Sn", "Sn", "Zr", "Zr", "Zr", "Zr", "Zr", "C", "C", "C", "C", "C", "Zr", "Zr", "Zr", "Zr", "Zr", "V", "V", "V", "V", "V", "V", "V", "V", "V", "V", "V", "V", "V", "V", "V", "V", "V", "V", "V", "V", "V", "V", "V", "V", "V", "V", "V", "V", "V", "V", "V", "V"], "positions_angstrom": [[4.96, 0.853, 17.708], [5.139, 6.748, 17.854], [1.662, 1.129, 17.707], [3.43, 4.02, 17.71], [1.541, 6.747, 17.708], [1.668, 4.866, 15.295], [5.035, -0.974, 15.289], [3.351, 1.953, 15.294], [5.044, 4.872, 15.289], [1.669, -0.963, 15.334], [3.351, 5.841, 14.073], [1.669, 2.918, 14.059], [5.039, 2.925, 14.059], [6.731, 5.829, 14.062], [3.348, 0.006, 14.073], [5.038, 0.976, 12.809], [3.352, -1.935, 12.812], [1.677, 0.972, 12.809], [3.358, 3.895, 12.809], [1.681, 6.807, 12.809], [1.683, 4.858, 10.399], [5.048, -0.972, 10.399], [3.366, 1.943, 10.399], [5.048, 4.858, 10.399], [1.683, -0.972, 10.399], [5.047, 0.976, 7.977], [3.364, -1.939, 7.977], [1.681, 0.976, 7.977], [3.364, 3.89, 7.977], [1.681, 6.805, 7.977], [3.364, 5.834, 6.723], [1.681, 2.919, 6.723], [5.047, 2.919, 6.723], [5.047, -2.91, 6.723], [3.364, 0.004, 6.723], [1.681, 4.862, 5.5], [5.047, -0.967, 5.5], [3.364, 1.947, 5.5], [5.047, 4.862, 5.5], [1.681, -0.967, 5.5], [7.66, 2.891, 20.072], [7.769, 0.288, 20.187], [10.111, 1.503, 20.055], [5.723, -3.293, 20.039], [8.066, -2.229, 20.073], [5.331, 1.888, 20.181], [8.215, -4.728, 20.46], [5.445, -0.748, 20.053], [6.304, 3.654, 22.209], [6.517, 1.105, 22.233], [8.827, 2.191, 22.251], [4.448, -2.555, 22.277], [6.729, -1.438, 22.21], [9.045, -0.348, 22.232], [6.9, -3.97, 22.284], [9.258, -2.892, 22.251], [7.551, 2.94, 24.349], [7.761, 0.39, 24.349], [10.075, 1.483, 24.349], [5.658, -3.253, 24.349], [7.972, -2.16, 24.349], [5.237, 1.847, 24.349], [8.182, -4.71, 24.349], [5.448, -0.703, 24.349], [6.289, 3.669, 26.453], [6.499, 1.119, 26.453], [8.813, 2.212, 26.453], [4.396, -2.525, 26.453], [6.71, -1.432, 26.453], [9.023, -0.339, 26.453], [6.92, -3.982, 26.453], [9.234, -2.889, 26.453]]}, "run_times": ["search of a film's placings with PET-MAD (72 atoms): 32 s on 16 vCPUs (AMD EPYC).", "r²SCAN+rVV10 relaxation of a slab, 5 runs (32 to 72 atoms): 24 to 350 s each on 16 vCPUs (AMD EPYC, Intel Xeon)."]}